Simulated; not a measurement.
{"formula": "Cd2ZnSe2S", "space_group": "Cmc2_1", "property": "infrared spectrum", "method": {"name": "r²SCAN+rVV10, from the harmonic vibrations at Γ and the Born charges, with the response to a field in r²SCAN", "program": "dft", "known_error": "In our tests of r²SCAN on 200 measured infrared and Raman lines of 41 crystals, half of the frequencies were within 1.6% and nine in ten within 7%, soft ones worst, but no intensity was compared with a measurement."}, "notes": ["By symmetry, the optical modes are 8A2, seen in Raman spectra alone; and 9A1 + 7B1 + 9B2, seen in both Raman and infrared spectra.", "Only a few kinds of bond are examined in naming a mode's motion, so it may also stretch others.", "The lines are at their harmonic, transverse frequencies. Stability away from Γ wasn't calculated. Intensities are areas, averaged over directions and for a mole of the formula as it's written. A relative one has the largest as 100, and is null where symmetry forbids the line. Brackets give the direction of the field that is absorbed. Only the main shares of the kinetic energy are given.", "The remaining notes are on the crystal's structure and ground state.", "The gap in r²SCAN+rVV10 is typically 20 to 30% too narrow, by our tests."], "caution": "Some of these results are doubtful; see the notes after them.", "structure": {"cell": {"a": 12.505, "b": 7.166, "c": 6.708}, "sites": [["Cd", "8b", 0.1588, 0.1754, 0], ["Zn", "4a", 0, 0.3515, 0.4833], ["Se", "8b", 0.1557, 0.1793, 0.6059], ["S", "4a", 0, 0.3563, 0.1348]], "relaxed_in": "r²SCAN+rVV10", "starting_structure": "a calculated one from the Alexandria database"}, "values": {"infrared_active_lines": 25, "strongest_line_cm-1": 171, "its_intensity_km_per_mol": 208, "total_intensity_km_per_mol": 1239, "highest_polar_longitudinal_frequency_cm-1": 322, "lines": [{"frequency_cm-1": 39, "symmetry": "A2", "relative_intensity": null, "raman_active": true, "kinetic_energy": "Cd 61%, Se 28%"}, {"frequency_cm-1": 40, "symmetry": "A1 (∥ c)", "relative_intensity": 0, "raman_active": true, "kinetic_energy": "Cd 59%, Se 30%"}, {"frequency_cm-1": 56, "symmetry": "B1 (∥ a)", "relative_intensity": 0, "raman_active": true, "kinetic_energy": "Cd 75%, Se 25%"}, {"frequency_cm-1": 59, "symmetry": "A2", "relative_intensity": null, "raman_active": true, "kinetic_energy": "Cd 75%, Se 19%"}, {"frequency_cm-1": 67, "symmetry": "B2 (∥ b)", "relative_intensity": 0, "raman_active": true, "kinetic_energy": "Cd 64%, Se 17%"}, {"frequency_cm-1": 69, "symmetry": "A1 (∥ c)", "relative_intensity": 0, "raman_active": true, "kinetic_energy": "Cd 62%, Zn 18%, Se 15%"}, {"frequency_cm-1": 69, "symmetry": "A2", "relative_intensity": null, "raman_active": true, "kinetic_energy": "Cd 53%, Se 27%, Zn 19%"}, {"frequency_cm-1": 73, "symmetry": "B2 (∥ b)", "relative_intensity": 0, "raman_active": true, "kinetic_energy": "Cd 51%, Zn 25%, Se 21%"}, {"frequency_cm-1": 75, "symmetry": "B1 (∥ a)", "relative_intensity": 0, "raman_active": true, "kinetic_energy": "Cd 65%, Zn 17%, Se 15%"}, {"frequency_cm-1": 88, "symmetry": "A1 (∥ c)", "relative_intensity": 1, "raman_active": true, "kinetic_energy": "Zn 64%, Cd 20%, S 15%"}, {"frequency_cm-1": 132, "symmetry": "B1 (∥ a)", "relative_intensity": 2, "raman_active": true, "kinetic_energy": "Cd 56%, Zn 28%"}, {"frequency_cm-1": 133, "symmetry": "A2", "relative_intensity": null, "raman_active": true, "kinetic_energy": "Cd 53%, Zn 29%, Se 17%"}, {"frequency_cm-1": 137, "symmetry": "B2 (∥ b)", "relative_intensity": 3, "raman_active": true, "kinetic_energy": "Cd 64%, Zn 30%"}, {"frequency_cm-1": 144, "symmetry": "A1 (∥ c)", "relative_intensity": 5, "raman_active": true, "kinetic_energy": "Cd 49%, Zn 28%, Se 23%"}, {"frequency_cm-1": 163, "symmetry": "B2 (∥ b)", "relative_intensity": 0, "raman_active": true, "kinetic_energy": "Zn 60%, Se 25%"}, {"frequency_cm-1": 170, "symmetry": "B1 (∥ a)", "relative_intensity": 41, "raman_active": true, "kinetic_energy": "Se 78%, Cd 22%"}, {"frequency_cm-1": 171, "symmetry": "A1 (∥ c)", "relative_intensity": 100, "raman_active": true, "kinetic_energy": "Se 62%, Cd 32%"}, {"frequency_cm-1": 175, "symmetry": "A2", "relative_intensity": null, "raman_active": true, "kinetic_energy": "Se 78%, Cd 18%"}, {"frequency_cm-1": 178, "symmetry": "B2 (∥ b)", "relative_intensity": 91, "raman_active": true, "kinetic_energy": "Se 64%, Cd 30%"}, {"frequency_cm-1": 181, "symmetry": "A2", "relative_intensity": null, "raman_active": true, "kinetic_energy": "Se 71%, Cd 27%"}, {"frequency_cm-1": 185, "symmetry": "B1 (∥ a)", "relative_intensity": 9, "raman_active": true, "kinetic_energy": "Se 73%, Cd 24%"}, {"frequency_cm-1": 186, "symmetry": "A1 (∥ c)", "relative_intensity": 5, "raman_active": true, "kinetic_energy": "Se 65%, Cd 25%"}, {"frequency_cm-1": 188, "symmetry": "B2 (∥ b)", "relative_intensity": 3, "raman_active": true, "kinetic_energy": "Se 64%, Cd 25%"}, {"frequency_cm-1": 204, "symmetry": "A2", "relative_intensity": null, "raman_active": true, "kinetic_energy": "Se 58%, Zn 37%", "motion": "stretches Zn–Se"}, {"frequency_cm-1": 204, "symmetry": "B2 (∥ b)", "relative_intensity": 11, "raman_active": true, "kinetic_energy": "Se 73%, Zn 19%", "motion": "stretches Zn–Se"}, {"frequency_cm-1": 204, "symmetry": "B1 (∥ a)", "relative_intensity": 84, "raman_active": true, "kinetic_energy": "Se 56%, Zn 38%", "motion": "stretches Zn–Se"}, {"frequency_cm-1": 207, "symmetry": "A1 (∥ c)", "relative_intensity": 1, "raman_active": true, "kinetic_energy": "Se 68%, Zn 29%", "motion": "stretches Zn–Se"}, {"frequency_cm-1": 265, "symmetry": "A2", "relative_intensity": null, "raman_active": true, "kinetic_energy": "S 87%"}, {"frequency_cm-1": 271, "symmetry": "B1 (∥ a)", "relative_intensity": 57, "raman_active": true, "kinetic_energy": "S 84%"}, {"frequency_cm-1": 276, "symmetry": "A1 (∥ c)", "relative_intensity": 55, "raman_active": true, "kinetic_energy": "S 86%", "motion": "stretches Zn–S"}, {"frequency_cm-1": 291, "symmetry": "B2 (∥ b)", "relative_intensity": 81, "raman_active": true, "kinetic_energy": "S 80%, Zn 17%", "motion": "stretches Zn–S"}, {"frequency_cm-1": 308, "symmetry": "B2 (∥ b)", "relative_intensity": 1, "raman_active": true, "kinetic_energy": "S 92%", "motion": "stretches Zn–S"}, {"frequency_cm-1": 309, "symmetry": "A1 (∥ c)", "relative_intensity": 42, "raman_active": true, "kinetic_energy": "S 81%, Zn 17%", "motion": "stretches Zn–S"}]}, "ground_state": {"method": "r²SCAN+rVV10", "program": "dft", "energy_above_hull_meV_per_atom": 22, "magnetic_order": "none"}, "notes_on_the_results": {"notes": ["The second strongest line, at 178 cm⁻¹, is 91% as strong as the strongest, so a small error could make them change places.", "The Born charges, as means over directions and each element's atoms, are 2.19 for Cd, 2.06 for Zn, −2.07 for Se and −2.29 for S."]}, "run_times": {"this_property": ["r²SCAN+rVV10 finite-difference Γ-point phonons with their ground state (12 atoms, 96 k-points): 8.4 min on 4 vCPUs (Intel Xeon 6975P-C).", "r²SCAN DFPT permittivity and Born charges with their ground state (12 atoms, 96 k-points, further k-points of its own for the field's response): 3.4 min on 4 vCPUs (Intel Xeon 6975P-C).", "Together these used 47 vCPU-minutes."]}}